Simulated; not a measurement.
{"formula": "C8H12Br4Se", "space_group": "P-1", "property": "electric field gradients and quadrupole couplings", "method": {"name": "r²SCAN+rVV10", "program": "dft", "known_error": "In our tests on 74 crystals, 83 quadrupole couplings of various elements lay typically 10% from the measured ones, and within 25% four times in five, though small ones can be far off."}, "notes": ["The gradients are for atoms at rest. Vzz is the tensor's principal value of largest size. A coupling is the size of eQVzz/h, for the isotope's tabulated quadrupole moment Q (Stone, IAEA, INDC(NDS)-0833, 2021). A site's number counts its element's sites in the structure's order.", "Our tests had no ²H. Where water or a CH₃, NH₃ or NH₄ group turns, a measured coupling is an average, and can be far smaller.", "The remaining notes are on the crystal's structure and ground state.", "In a crystal of molecules, the gap in r²SCAN+rVV10 was typically 35 to 45% narrower than by G₀W₀ in our tests."], "caution": "Some of these results are doubtful; see the notes after them.", "values": {"sites": {"C1": {"Vzz_1e21_V_per_m2": -1.02, "asymmetry": 0.94}, "C2": {"Vzz_1e21_V_per_m2": 1.14, "asymmetry": 1.0}, "C3": {"Vzz_1e21_V_per_m2": 4.5, "asymmetry": 0.34}, "C4": {"Vzz_1e21_V_per_m2": 1.13, "asymmetry": 0.92}, "C5": {"Vzz_1e21_V_per_m2": 3.58, "asymmetry": 0.44}, "C6": {"Vzz_1e21_V_per_m2": 4.26, "asymmetry": 0.25}, "C7": {"Vzz_1e21_V_per_m2": 3.59, "asymmetry": 0.37}, "C8": {"Vzz_1e21_V_per_m2": 1.27, "asymmetry": 0.85}, "H1": {"Vzz_1e21_V_per_m2": 2.63, "asymmetry": 0.03, "isotope": "2H", "quadrupole_coupling_size_MHz": 0.182, "highest_NQR_line_MHz": 0.138}, "H2": {"Vzz_1e21_V_per_m2": 2.77, "asymmetry": 0.02, "isotope": "2H", "quadrupole_coupling_size_MHz": 0.192, "highest_NQR_line_MHz": 0.144}, "H3": {"Vzz_1e21_V_per_m2": 2.81, "asymmetry": 0.01, "isotope": "2H", "quadrupole_coupling_size_MHz": 0.194, "highest_NQR_line_MHz": 0.146}, "H4": {"Vzz_1e21_V_per_m2": 2.72, "asymmetry": 0.02, "isotope": "2H", "quadrupole_coupling_size_MHz": 0.188, "highest_NQR_line_MHz": 0.142}, "H5": {"Vzz_1e21_V_per_m2": 2.74, "asymmetry": 0.05, "isotope": "2H", "quadrupole_coupling_size_MHz": 0.189, "highest_NQR_line_MHz": 0.145}, "H6": {"Vzz_1e21_V_per_m2": 2.65, "asymmetry": 0.01, "isotope": "2H", "quadrupole_coupling_size_MHz": 0.183, "highest_NQR_line_MHz": 0.138}, "H7": {"Vzz_1e21_V_per_m2": 2.66, "asymmetry": 0.04, "isotope": "2H", "quadrupole_coupling_size_MHz": 0.184, "highest_NQR_line_MHz": 0.139}, "H8": {"Vzz_1e21_V_per_m2": 2.68, "asymmetry": 0.02, "isotope": "2H", "quadrupole_coupling_size_MHz": 0.185, "highest_NQR_line_MHz": 0.14}, "H9": {"Vzz_1e21_V_per_m2": 2.62, "asymmetry": 0.01, "isotope": "2H", "quadrupole_coupling_size_MHz": 0.181, "highest_NQR_line_MHz": 0.137}, "H10": {"Vzz_1e21_V_per_m2": 2.65, "asymmetry": 0.02, "isotope": "2H", "quadrupole_coupling_size_MHz": 0.183, "highest_NQR_line_MHz": 0.138}, "H11": {"Vzz_1e21_V_per_m2": 2.69, "asymmetry": 0.03, "isotope": "2H", "quadrupole_coupling_size_MHz": 0.186, "highest_NQR_line_MHz": 0.141}, "H12": {"Vzz_1e21_V_per_m2": 2.64, "asymmetry": 0.04, "isotope": "2H", "quadrupole_coupling_size_MHz": 0.183, "highest_NQR_line_MHz": 0.139}, "Se": {"Vzz_1e21_V_per_m2": -23.4, "asymmetry": 0.1}, "Br1": {"Vzz_1e21_V_per_m2": 71.2, "asymmetry": 0.04, "Vzz_axis": "towards a neighbouring C", "isotope": "79Br", "quadrupole_coupling_size_MHz": 531, "highest_NQR_line_MHz": 266}, "Br2": {"Vzz_1e21_V_per_m2": 73.3, "asymmetry": 0.02, "Vzz_axis": "towards a neighbouring C", "isotope": "79Br", "quadrupole_coupling_size_MHz": 547, "highest_NQR_line_MHz": 274}, "Br3": {"Vzz_1e21_V_per_m2": 44.6, "asymmetry": 0.05, "Vzz_axis": "towards a neighbouring Br", "isotope": "79Br", "quadrupole_coupling_size_MHz": 333, "highest_NQR_line_MHz": 167}, "Br4": {"Vzz_1e21_V_per_m2": 93.6, "asymmetry": 0.03, "Vzz_axis": "along its bonds to Br and Se", "isotope": "79Br", "quadrupole_coupling_size_MHz": 699, "highest_NQR_line_MHz": 349}}}, "structure": {"cell": {"a": 7.334, "b": 7.836, "c": 11.099, "alpha": 76.77, "beta": 83.79, "gamma": 78.89}, "sites": [["C", "2i", 0.0053, 0.1278, 0.177], ["C", "2i", 0.0884, 0.0305, 0.8247], ["C", "2i", 0.1225, 0.6924, 0.8468], ["C", "2i", 0.2247, 0.9078, 0.5699], ["C", "2i", 0.2757, 0.0418, 0.7538], ["C", "2i", 0.2948, 0.0507, 0.6148], ["C", "2i", 0.3073, 0.6714, 0.7713], ["C", "2i", 0.3109, 0.7172, 0.63], ["H", "2i", -0.0067, 0.1523, 0.7869], ["H", "2i", 0.071, 0.1062, 0.264], ["H", "2i", 0.0738, 0.9261, 0.5838], ["H", "2i", 0.1193, 0.1321, 0.1048], ["H", "2i", 0.1058, 0.0353, 0.9204], ["H", "2i", 0.1467, 0.6462, 0.9448], ["H", "2i", 0.2369, 0.6251, 0.6022], ["H", "2i", 0.2557, 0.9255, 0.4697], ["H", "2i", 0.3337, 0.1505, 0.7724], ["H", "2i", 0.3853, 0.5377, 0.8015], ["H", "2i", 0.4397, 0.0579, 0.5824], ["H", "2i", 0.4555, 0.6856, 0.5941], ["Se", "2i", 0.4648, 0.8269, 0.8151], ["Br", "2i", 0.0169, 0.4867, 0.1829], ["Br", "2i", 0.164, 0.2866, 0.5284], ["Br", "2i", 0.3533, 0.709, 0.2929], ["Br", "2i", 0.4091, 0.7742, 0.0477]], "relaxed_in": "r²SCAN+rVV10", "starting_structure": "a measured one from the Crystallography Open Database"}, "ground_state": {"method": "r²SCAN+rVV10", "program": "dft", "energy_above_hull_meV_per_atom": 71, "magnetic_order": "none"}, "notes_on_the_results": {"notes": ["By Löwdin's projections, Br1's p orbital along the axis of Vzz holds 1.23 electrons, and the two across it 1.96 each on average; Br2's p orbital along the axis of Vzz holds 1.23 electrons, and the two across it 1.96 each on average; Br4's p orbital along the axis of Vzz holds 1.16 electrons, and the two across it 1.96 each on average. These counts move charge from anions to cations, so they compare only between sites with like neighbours, and to about 0.03 electron. In our tests such counts followed large changes of a gradient, but not always those of about 10%.", "Where the asymmetry is near 1, Vzz's sign and axis say little."]}, "run_times": {"this_property": ["r²SCAN+rVV10 single point with electric field gradients (50 atoms, 75 k-points): 22 s on 16 vCPUs (AMD EPYC).", "r²SCAN+rVV10 single point (50 atoms, 75 k-points): 35 s on 16 vCPUs (AMD EPYC).", "Together these used 15 vCPU-minutes."]}}